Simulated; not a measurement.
{"title": "Diffusion of Pd through TiSi, by Ti vacancies", "series": ["Guests in TiSi, on the Ti site", "Pd in silicides, on a metal's site"], "method": "Plane-wave PAW DFT in our DFT code, in a neutral periodic cell of the ideal crystal, of fixed size, at 0 K, with no zero-point energy or spin–orbit coupling. The learned potential PET-MAD-S 1.6 proposed starting structures, and gives none of the values. r²SCAN relaxed them with quicker settings: a 2×2×2 k-mesh, a smearing of 0.2 eV, coarser grids, larger cores for a host's late metals, and plane waves that fade out around 390 eV. r²SCAN's energies are single points at those structures, on a 6×6×5 mesh (interpolated from a coarser one) with that cutoff at 390 eV and a search for lower electronic and magnetic states, and are extrapolated from a smearing of 0.1 eV to none. PBEsol, RPBE and optB86b-vdW gave single points on the coarse mesh, with spin only where r²SCAN has moments and with those structures stretched to each one's own lattice, and take r²SCAN's correction for the mesh.", "search": "The potential found 17 forms and tried 76 paths between them. r²SCAN then made 15 relaxations, screened the saddles that could matter by single points, and made 11 climbing-image elastic bands, from bent starts. No saddle's vibrations were calculated. The search allows one vacancy, within 5.8 Å of the guest, and at most one host atom on a wrong site, so it leaves out clusters of vacancies. This is diffusion through the perfect lattice, while in a real film grain boundaries are often much faster.", "definitions": "The migration barrier is the highest saddle of the lowest path found on which the guest can travel without end, over the defect's lowest form. The pair has to travel as a whole, so the vacancy must also get round the guest, or leave it and come back. A binding energy is positive where the two attract. The activation energies are the highest saddle over the lone guest on its site, with and without the cost of making the vacancy, and hold at low temperature while few guests are paired. But where a vacancy costs less than the binding energy, most guests on these sites are paired in equilibrium, so the one with equilibrium vacancies counts from the pair, and equals the migration barrier. Clusters aren't allowed for. A guest that prefers another sort of site has to pay that difference too. A removed host atom goes to a reservoir at either of two limits. Each is where the host meets that pure element (hexagonal close-packed Ti; diamond-cubic Si) or, if that comes first, where the other element's vacancies cost nothing. Each method has its own limits, which are named as in r²SCAN. These are outer bounds, which ignore antisites, the host's other compounds and any that the guest would form. A relaxation volume is by how much the defect would swell the crystal at a fixed shape (which the bulk modulus also assumes), and directions are on the conventional cell's three axes.", "known_errors": "Against measurements, the main method's activation energies with equilibrium vacancies, taken at a pure element's chemical potential or midway between the two and not at these records' narrower limits, were 51% off on average (2.25 eV, and at worst 101% too high, for Mo in MoSi₂) for 10 cases in TiC, ZrC, NbC, NiAl, MoSi₂, TiSi₂, CoSi₂ and TiN, and 9 were too high. That misses our mark for the values. The other functionals erred alike. The cell's size and the search's limits explain a part. The rest, which wasn't tested, is probably that real samples are off stoichiometry, and diffuse by clusters of defects or along boundaries. So diffusion in a real film may be many decades faster. The barrier wasn't checked apart from the other terms. In tests, a final mesh 1.6 times as dense moved 9 barriers by 0.01 eV on average (0.4% of their size, and 0.03 eV at most), and 21 vacancies' formation energies by 0.03 eV on average (1.4% of their size, and 0.13 eV at most). Cells of twice the size moved 14 barriers by 0.09 eV on average (3.0% of their size, and 0.39 eV at most), and 12 vacancies' formation energies by 0.07 eV on average (2.3% of their size, and 0.29 eV at most). VASP in our DFT code's place moved 7 barriers by 0.01 eV on average (0.3% of their size, and 0.02 eV at most), and 4 vacancies' formation energies by 0.01 eV on average (0.3% of their size, and 0.02 eV at most). The search can miss a lower path or form. Of 53 routes that a test searched again, twice as hard and with other potentials, 4 ended with a saddle or a resting form over 0.1 eV lower, and 2 with one that much higher, by up to 23% of the barrier. Binding energies are less sure in proportion. The denser mesh moved 7 of them by 0.03 eV on average (9% of their size, and 0.06 eV at most), and the larger cells moved 10 by 0.04 eV (10%, and 0.14 eV at most).", "host": {"name": "TiSi", "structure": "FeB type", "space_group": "Pnma (62)", "r²SCAN lattice constants, Å": [6.507, 3.631, 4.99], "r²SCAN bulk modulus, GPa": 155, "supercell": "96 sites, at least 11.91 Å from their images", "formation energy, eV per atom": {"r²SCAN": -0.81, "PBEsol": -0.85, "RPBE": -0.74, "optB86b-vdW": -0.77}, "r²SCAN mean Bader charges, e": {"Ti": 1.26, "Si": -1.26}, "r²SCAN chemical potentials, in eV from the pure elements'": {"Ti-rich": {"Ti": 0.0, "Si": -1.61}, "Si-rich": {"Ti": -1.61, "Si": 0.0}}}, "values": {"migration barrier, eV": {"r²SCAN": 3.28, "PBEsol": 3.26, "RPBE": 3.04, "optB86b-vdW": 3.17}, "vacancy's formation energy, eV": {"against pure Ti": {"r²SCAN": 3.43, "PBEsol": 3.44, "RPBE": 3.09, "optB86b-vdW": 3.26}, "Ti-rich": {"r²SCAN": 3.43, "PBEsol": 3.44, "RPBE": 3.09, "optB86b-vdW": 3.26}, "Si-rich": {"r²SCAN": 1.82, "PBEsol": 1.74, "RPBE": 1.61, "optB86b-vdW": 1.71}}, "activation energy with equilibrium vacancies, eV": {"Ti-rich": {"r²SCAN": 6.24, "PBEsol": 6.29, "RPBE": 5.74, "optB86b-vdW": 6.02}, "Si-rich": {"r²SCAN": 4.63, "PBEsol": 4.58, "RPBE": 4.26, "optB86b-vdW": 4.47}}, "binding energy of the lowest pair, eV": {"r²SCAN": 0.47, "PBEsol": 0.41, "RPBE": 0.39, "optB86b-vdW": 0.41}, "activation energy at a fixed concentration of vacancies, eV": {"r²SCAN": 2.81, "PBEsol": 2.85, "RPBE": 2.65, "optB86b-vdW": 2.76}, "r²SCAN binding energy of a pair 5.02 Å apart, partly with the quicker settings, eV": 0.14, "the path's highest hop that moves the guest": {"in which": "the guest moves 3.12 Å", "its top over the lowest pair, eV": {"r²SCAN": 1.34, "PBEsol": 1.41, "RPBE": 1.22, "optB86b-vdW": 1.33}}, "directions": "That barrier is for travel along [0 1 0] or any equivalent. A vacancy that goes further than 5.8 Å from the guest wasn't tried, and might open more directions at that barrier.", "migration barrier in all three dimensions (an upper bound), eV": {"r²SCAN": 3.72, "PBEsol": 3.74, "RPBE": 3.44, "optB86b-vdW": 3.62}, "agreement": "r²SCAN, PBEsol, RPBE and optB86b-vdW put the migration barrier from 3.04 to 3.28 eV, a spread of 7% of r²SCAN's value."}, "rates": {"about": "Each is log₁₀ of a rate in s⁻¹, as ν exp(−E/kT) with that functional's energy. ν is 5.5 THz, the frequency in a sine-shaped well of the limiting hop's r²SCAN height, length and mass. That leaves out the entropy and the number of equivalent hops, which can add two or more decades, and an error of 0.1 eV is 0.75 decades at 400 °C.", "one pair's passages over the highest saddle": {"100 °C": {"r²SCAN": -31.5, "PBEsol": -31.3, "RPBE": -28.3, "optB86b-vdW": -30.0}, "400 °C": {"r²SCAN": -11.8, "PBEsol": -11.7, "RPBE": -10.0, "optB86b-vdW": -11.0}, "800 °C": {"r²SCAN": -2.7, "PBEsol": -2.6, "RPBE": -1.5, "optB86b-vdW": -2.1}}}, "the lowest form, in r²SCAN": {"form": "The guest is on a site of Ti, 0.13 Å from its centre. Empty site: Ti (3.1 Å from the guest).", "guest's nearest atoms' distances, Å": {"Si": [2.47, 2.5, 2.55, 2.59, 2.65, 2.78, 2.8], "Ti": [3.18, 3.21]}, "guest's Bader charge, e": -0.53, "guest's Bader volume, Å³": 18.2, "guest's moment, μB": 0.0, "relaxation volume, Å³": -2.0, "atoms around the guest (x y z from it, Å)": "Si -0.90 -0.04 -2.30; Si -1.38 1.74 1.16; Si 1.87 1.73 0.14; Si -1.33 -1.89 1.17; Si 1.84 -1.89 0.15; Si -0.80 -0.07 2.66; Si 2.47 -0.08 -1.31; Ti 1.04 1.76 -2.44; Ti -2.26 -1.93 -1.21; Ti 1.00 -1.88 -2.42; Ti 1.01 1.73 2.57; Ti 1.02 -1.91 2.57; Ti -3.23 -0.11 1.32"}, "the highest saddle, in r²SCAN": {"on a hop in which": "an atom of Ti moves 3.23 Å", "that atom's nearest atoms' distances, Å": {"Si": [2.33, 2.33, 2.99, 2.99], "Ti": [2.93, 3.0, 3.01]}, "guest's nearest atoms' distances, Å": {"Si": [2.49, 2.49, 2.54, 2.58, 2.7, 2.75, 2.79], "Ti": [3.16, 3.16, 3.23]}, "guest's Bader charge, e": -0.54, "guest's Bader volume, Å³": 18.0, "guest's moment, μB": 0.0, "relaxation volume, Å³": 4.3, "atoms around the guest (x y z from it, Å)": "Si -0.66 0.01 -2.40; Si -1.37 1.74 1.14; Si 1.86 1.72 0.12; Si -1.34 -1.88 1.16; Si 1.82 -1.98 0.20; Si 2.52 -0.22 -1.07; Si -0.82 -0.07 2.66; Ti -2.28 1.77 -1.27; Ti -2.23 -1.86 -1.25; Ti 1.02 -1.92 -2.39; Ti 1.00 1.73 2.54; Ti 0.98 -1.90 2.59; Ti -3.22 -0.07 1.22"}, "path": {"about": "Energies here are r²SCAN's with the quicker settings, over form A, which is the lowest with the final ones. These hops can be repeated without end, and each round advances the guest by 3.63 Å along [0 1 0] on average.", "forms": {"A": {"energy, eV": 0.0, "form": "The guest is on a site of Ti, 0.13 Å from its centre. Empty site: Ti (3.1 Å from the guest)."}, "B": {"energy, eV": 0.15, "form": "The guest is on a site of Ti, 0.1 Å from its centre. Empty site: Ti (3.1 Å from the guest)."}, "C": {"energy, eV": 0.29, "form": "The guest is on a site of Ti, 0.04 Å from its centre. Empty site: Ti (5.0 Å from the guest)."}, "D": {"energy, eV": 0.19, "form": "The guest is on a site of Ti, 0.1 Å from its centre. Empty site: Ti (3.2 Å from the guest)."}, "E": {"energy, eV": 0.19, "form": "The guest is on a site of Ti, 0.09 Å from its centre. Empty site: Ti (3.4 Å from the guest)."}}, "hops": [{"from": "B", "to": "C", "in which": "an atom of Ti moves 3.23 Å", "top, eV": 3.24}, {"from": "C", "to": "B", "in which": "an atom of Ti moves 3.23 Å", "top, eV": 3.24}, {"from": "B", "to": "D", "in which": "the guest moves 3.12 Å", "top, eV": 1.35}, {"from": "D", "to": "E", "in which": "an atom of Ti moves 3.27 Å", "top, eV": 3.22}, {"from": "E", "to": "D", "in which": "an atom of Ti moves 3.27 Å", "top, eV": 3.22}, {"from": "D", "to": "B", "in which": "the guest moves 3.12 Å", "top, eV": 1.35}]}, "run_times": ["r²SCAN relaxation of the perfect supercell, in our DFT code (96 atoms): 67 s on 16 vCPUs (AMD EPYC).", "r²SCAN single points at the full cutoff, on the fine mesh with a search for lower electronic states, and on the coarse mesh, in our DFT code, 11 runs (95 to 96 atoms): 22 to 38 s each on one H100.", "single points in PBEsol, RPBE, optB86b-vdW, in our DFT code, 4 runs (95 to 96 atoms): 12 to 42 s each on one H100.", "relaxations of a reference crystal or molecule in each functional, in our DFT code, 8 runs (1 to 8 atoms): 5 to 53 s each on 8 vCPUs (AMD EPYC, Intel Xeon).", "a search for forms and paths with the learned potential PET-MAD-S 1.6, which only proposes structures (95 atoms): 768 s on 8 vCPUs (Intel Xeon).", "a stretch of the search for the lowest path, which is many r²SCAN relaxations and elastic bands, in our DFT code (95 atoms): 178 s on one H100.", "a search for single sites' forms with the learned potential PET-MAD-S 1.6, which only proposes structures, 2 runs (95 to 96 atoms): 85 to 288 s each on 4 vCPUs (AMD EPYC, Intel Xeon).", "r²SCAN relaxations of one site, in our DFT code, 2 runs (95 to 96 atoms): 77 to 171 s each on 8 vCPUs (AMD EPYC, Intel Xeon Platinum 8488C)."]}